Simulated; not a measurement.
{"formula": "La3Rh2Sn7", "space_group": "Cmmm", "property": "electric field gradients and quadrupole couplings", "method": {"name": "r²SCAN", "program": "dft", "known_error": "In our tests on 74 crystals, 83 quadrupole couplings of various elements lay typically 10% from the measured ones, and within 25% four times in five, though small ones can be far off."}, "notes": ["The gradients are for atoms at rest. Vzz is the tensor's principal value of largest size. A coupling is the size of eQVzz/h, for the isotope's tabulated quadrupole moment Q (Stone, IAEA, INDC(NDS)-0833, 2021). A site's number counts its element's sites in the structure's order.", "Spin–orbit coupling is left out, which can move the gradients at and beside Sn. In our tests it moved some heavy elements' by next to nothing, and Bi's in Bi₂Se₃ by over half."], "caution": "Some of these results are doubtful; see the notes after them.", "structure": {"cell": {"a": 4.676, "b": 28.278, "c": 4.667}, "sites": [["La", "2a", 0, 0, 0], ["La", "4j", 0, 0.3173, 0.5], ["Rh", "4i", 0, 0.1287, 0], ["Sn", "2c", 0.5, 0, 0.5], ["Sn", "4i", 0, 0.2198, 0], ["Sn", "4i", 0, 0.4125, 0], ["Sn", "4j", 0, 0.0869, 0.5]], "relaxed_in": "r²SCAN", "starting_structure": "a calculated one from the Alexandria database"}, "values": {"sites": {"La1": {"Vzz_1e21_V_per_m2": -2.96, "asymmetry": 0.1, "Vzz_axis": "along b (towards a neighbouring Rh)", "isotope": "139La", "quadrupole_coupling_size_MHz": 14.7, "highest_NQR_line_MHz": 3.16}, "La2": {"Vzz_1e21_V_per_m2": -1.71, "asymmetry": 0.32, "Vzz_axis": "along a", "isotope": "139La", "quadrupole_coupling_size_MHz": 8.5, "highest_NQR_line_MHz": 1.8}, "Rh": {"Vzz_1e21_V_per_m2": -1.99, "asymmetry": 0.09}, "Sn1": {"Vzz_1e21_V_per_m2": 12.7, "asymmetry": 0.06}, "Sn2": {"Vzz_1e21_V_per_m2": 13.4, "asymmetry": 0.01}, "Sn3": {"Vzz_1e21_V_per_m2": 23.5, "asymmetry": 0.2}, "Sn4": {"Vzz_1e21_V_per_m2": 23.3, "asymmetry": 0.09}}}, "ground_state": {"method": "r²SCAN", "program": "dft", "energy_above_hull_meV_per_atom": 1, "magnetic_order": "none"}, "notes_on_the_results": {"notes": ["At La1, a coarser mesh of k-points changes the gradient by 6%.", "At Rh, Sn1, Sn2, Sn3 and Sn4, a coarser mesh of k-points may change the gradient by up to a quarter, or by 0.04 × 10²¹ V/m² where it is small."]}, "run_times": {"this_property": ["r²SCAN single point with electric field gradients, 2 runs (12 atoms): 16 s (288 k-points) and 22 s (630 k-points) on 16 vCPUs (AMD EPYC)."]}}